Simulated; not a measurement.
{"formula": "La3Cu2Ga", "space_group": "Cmmm", "property": "electric field gradients and quadrupole couplings", "method": {"name": "r²SCAN", "program": "dft", "known_error": "In our tests on 74 crystals, 83 quadrupole couplings of various elements lay typically 10% from the measured ones, and within 25% four times in five, though small ones can be far off."}, "notes": ["The gradients are for atoms at rest. Vzz is the tensor's principal value of largest size. A coupling is the size of eQVzz/h, for the isotope's tabulated quadrupole moment Q (Stone, IAEA, INDC(NDS)-0833, 2021). A site's number counts its element's sites in the structure's order."], "caution": "Some of these results are doubtful; see the notes after them.", "structure": {"cell": {"a": 5.226, "b": 15.581, "c": 3.702}, "sites": [["La", "2a", 0, 0, 0], ["La", "4i", 0, 0.3287, 0], ["Cu", "4j", 0, 0.1598, 0.5], ["Ga", "2c", 0.5, 0, 0.5]], "relaxed_in": "r²SCAN", "starting_structure": "a calculated one from the Alexandria database"}, "values": {"sites": {"La1": {"Vzz_1e21_V_per_m2": -2.99, "asymmetry": 0.52, "isotope": "139La", "quadrupole_coupling_size_MHz": 14.9, "highest_NQR_line_MHz": 3.1}, "La2": {"Vzz_1e21_V_per_m2": 1.81, "asymmetry": 0.11, "isotope": "139La", "quadrupole_coupling_size_MHz": 9.01, "highest_NQR_line_MHz": 1.93}, "Cu": {"Vzz_1e21_V_per_m2": -0.93, "asymmetry": 0.72, "Vzz_axis": "along a", "isotope": "63Cu", "quadrupole_coupling_size_MHz": 4.96, "highest_NQR_line_MHz": 2.69}, "Ga": {"Vzz_1e21_V_per_m2": 1.47, "asymmetry": 0.81, "isotope": "69Ga", "quadrupole_coupling_size_MHz": 6.06, "highest_NQR_line_MHz": 3.34}}}, "ground_state": {"method": "r²SCAN", "program": "dft", "energy_above_hull_meV_per_atom": 77, "magnetic_order": "none"}, "notes_on_the_results": {"notes": ["By Löwdin's projections, Cu's d orbitals hold 9.71 electrons, and dxy + dx²−y² − (dxz + dyz)/2 − dz² is 0.00, with z along the axis of Vzz. These counts move charge from anions to cations, so they compare only between sites with like neighbours, and to about 0.03 electron. A positive imbalance makes Vzz more positive, but uneven p orbitals, which aren't counted, often outweigh it.", "At La1, La2 and Ga, a coarser mesh of k-points may change the gradient by up to a quarter, or by 0.04 × 10²¹ V/m² where it is small.", "Where the asymmetry is near 1, Vzz's sign and axis say little."]}, "run_times": {"this_property": ["r²SCAN single point with electric field gradients (6 atoms, 2,688 k-points): 18 s on 16 vCPUs (AMD EPYC).", "r²SCAN single point with electric field gradients (6 atoms, 1,152 k-points): 43 s on 4 vCPUs (AMD EPYC).", "r²SCAN single point (6 atoms, 560 k-points): 30 s on 4 vCPUs (AMD EPYC).", "Together these used 9.7 vCPU-minutes."]}}